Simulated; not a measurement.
{"formula": "BaSrCa2Se4", "space_group": "P2/m", "property": "dielectric response", "method": {"name": "r²SCAN perturbation theory for the field, and r²SCAN+rVV10 finite displacements for the vibrations, at 0 K", "program": "dft", "known_error": "In our tests against measurements, in r²SCAN, electronic permittivities of main-group and closed-shell compounds were typically 4% too high (65 crystals), and static ones under 20 were 4% off (85, mostly measured at room temperature)."}, "notes": ["The indices and the reflectance, at normal incidence, hold well below the gap and above the vibrations, and the polarisability is by Clausius and Mossotti's relation. A single permittivity is a mean over directions, and the single index and the reflectance follow from the mean electronic permittivity. The principal indices are listed lowest first, and the birefringence is their spread.", "Tensors have x along a and y in the plane of a and b, and a Born tensor is that of the atom at its site's listed position, with a row for each direction of the field. An element's sites are numbered in the structure's order.", "The listed frequencies are harmonic, at Γ and transverse, with each degenerate set given once. Stability away from Γ wasn't calculated.", "The remaining notes are on the crystal's structure and ground state.", "The gap in r²SCAN+rVV10 is typically 20 to 30% too narrow, by our tests."], "values": {"static_permittivity": 11.2, "electronic_permittivity": 4.99, "ionic_permittivity": 6.25, "refractive_index": 2.23, "principal_refractive_indices": [2.23, 2.232, 2.239], "birefringence": 0.008, "reflectance_below_the_gap": 0.146, "electronic_polarisability_Å3_per_formula_unit": 32.1, "static_permittivity_tensor": [[11.2, 0, 0], [0, 11.2, 0], [0, 0, 11.3]], "electronic_permittivity_tensor": [[4.98, 0, 0], [0, 4.97, 0], [0, 0, 5.01]], "born_charges_e": [{"site": "Ba", "mean": 2.57, "tensor": [[2.5, 0, 0.02], [0, 2.49, 0], [0.02, 0, 2.71]]}, {"site": "Sr", "mean": 2.38, "tensor": [[2.32, 0, -0.01], [0, 2.32, 0], [-0.01, 0, 2.51]]}, {"site": "Ca1", "mean": 2.34, "tensor": [[2.42, 0, 0], [0, 2.39, 0], [0.01, 0, 2.22]]}, {"site": "Ca2", "mean": 2.32, "tensor": [[2.37, 0, -0.01], [0, 2.39, 0], [-0.01, 0, 2.2]]}, {"site": "Se1", "mean": -2.39, "tensor": [[-2.4, 0, 0.02], [0, -2.37, 0], [0.02, 0, -2.39]]}, {"site": "Se2", "mean": -2.42, "tensor": [[-2.4, 0, -0.02], [0, -2.42, 0], [-0.03, 0, -2.42]]}], "infrared_active_frequencies_cm-1": [67, 69, 97, 109, 111, 115, 128, 137, 147, 151, 161, 174, 176, 213, 219], "permittivity_that_each_adds": [0.03, 0.04, 0.17, 0.41, 0.27, 0.0, 0.18, 1.57, 0.45, 0.96, 0.91, 0.27, 0.66, 0.06, 0.25], "other_optical_frequencies_cm-1": [105, 108, 126, 129, 146, 160], "highest_polar_longitudinal_frequency_cm-1": 249}, "structure": {"cell": {"a": 7.554, "b": 4.358, "c": 7.575, "beta": 109.39}, "sites": [["Ba", "1a", 0, 0, 0], ["Sr", "1e", 0.5, 0.5, 0], ["Ca", "1f", 0, 0.5, 0.5], ["Ca", "1g", 0.5, 0, 0.5], ["Se", "2m", 0.2505, 0, 0.7324], ["Se", "2n", 0.264, 0.5, 0.2727]], "relaxed_in": "r²SCAN+rVV10", "starting_structure": "a calculated one from the Alexandria database"}, "ground_state": {"method": "r²SCAN+rVV10", "program": "dft", "energy_above_hull_meV_per_atom": 34, "magnetic_order": "none"}, "notes_on_the_results": {"notes": ["Of the 6.25 that the ions add to the mean permittivity, 1.57 comes from the vibration at 137 cm⁻¹ (kinetic energy 43% Se, 26% Sr, 20% Ba and 11% Ca), 0.96 from that at 151 cm⁻¹ (65% Ca and 28% Se) and 0.91 from that at 161 cm⁻¹ (61% Ca and 28% Se). The lowest vibration that adds 0.1 or more is at 97 cm⁻¹ (54% Ba, 29% Se and 12% Sr), and adds 0.17. The polar vibrations' mean frequency, weighted by what each adds and taken over inverse squares, is 142 cm⁻¹.", "The lowest optical vibration's kinetic energy is 43% Se, 30% Ba and 20% Sr, and the highest one's 86% Ca.", "The structure's symmetry forbids piezoelectricity."]}, "run_times": {"this_property": ["r²SCAN+rVV10 finite-difference Γ-point phonons with their ground state (8 atoms, 54 k-points): 51 s on 16 vCPUs (Intel Xeon).", "r²SCAN DFPT permittivity and Born charges with their ground state (8 atoms, 54 k-points, further k-points of its own for the field's response): 23 s on 16 vCPUs (AMD EPYC).", "Together these used 20 vCPU-minutes."]}}